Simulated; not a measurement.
{"formula": "Ti2NiPtCu2Al2", "space_group": "P-4m2", "property": "relaxed structure and formation energy", "method": {"name": "r²SCAN", "program": "dft", "known_error": "On alloys and other crystals with few anions or none in our tests, it missed measured formation enthalpies by 0.05 eV per atom and volumes by 1.5% on average. Its competing phases and elements may have used any of our builds. Put on one zero, their energies agreed within 0.13 meV per atom in nine of ten, but about one magnetic run in fifty ended in another state."}, "notes": ["A learned potential took the relaxation's first steps, and DFT finished it. No distortion of lower symmetry was looked for, except any that an order of spins or orbitals brings, so the crystal may be unstable against one.", "The values with spin–orbit coupling rest on a further run, with no atom moved. All the others leave it out.", "The hull is built from a list of measured and predicted phases of these elements, in the same method. Most of those were relaxed by a learned potential and then loosely by DFT, which in a few left the potential's cell as it was.", "In our tests the cohesive energies of 22 transition metals missed by 0.4 eV per atom on average, and a compound carries its elements' errors in proportion.", "The states at the Fermi level are averaged over about 0.1 eV.", "A label such as Cu1 counts that element's sites, in the structure's order.", "The formation energy is relative to ω-Ti (lower in r²SCAN than its usual form), ferromagnetic fcc Ni, fcc Pt, fcc Cu and fcc Al.", "Our list of phases has no other structure of this formula, so none was compared."], "structure": {"cell": {"a": 4.224, "c": 6.095}, "sites": [["Ti", "2g", 0, 0.5, 0.2377], ["Ni", "1a", 0, 0, 0], ["Pt", "1c", 0.5, 0.5, 0.5], ["Cu", "1b", 0.5, 0.5, 0], ["Cu", "1d", 0, 0, 0.5], ["Al", "2g", 0, 0.5, 0.7588]], "relaxed_in": "r²SCAN", "before_relaxation": {"source": "a calculated one from the Open Quantum Materials Database", "space_group": "P-4m2", "cell": {"a": 4.263, "c": 6.084}, "sites": [["Ti", "2g", 0, 0.5, 0.2382], ["Ni", "1a", 0, 0, 0], ["Pt", "1c", 0.5, 0.5, 0.5], ["Cu", "1b", 0.5, 0.5, 0], ["Cu", "1d", 0, 0, 0.5], ["Al", "2g", 0, 0.5, 0.7585]]}}, "values": {"formation_energy_eV_per_atom": -0.63, "energy_above_hull_meV_per_atom": 6, "cohesive_energy_eV_per_atom": 4.96, "band_gap_eV": 0.0, "states_at_fermi_level_per_eV_per_atom": 0.41, "unenhanced_sommerfeld_coefficient_mJ_per_K2_per_mol_of_atoms": 0.97, "density_g_per_cm3": 8.1, "volume_Å3_per_atom": 13.6, "magnetic_order": "none", "formation_energy_with_spin_orbit_eV_per_atom": -0.628, "band_gap_with_spin_orbit_eV": 0.0, "states_at_fermi_level_with_spin_orbit_per_eV_per_atom": 0.41, "dimensions_of_bonding": 3, "is_polar": false, "nearest_neighbours_Å": {"Ti–Cu": 2.56, "Ti–Ni": 2.56, "Cu–Al": 2.57, "Ni–Al": 2.57, "Pt–Al": 2.64}, "neighbours": {"Ti": "2 Ni at 2.56 Å, 4 Cu (2 at 2.56 and 2 at 2.65 Å), 2 Pt at 2.65 Å and 5 Al (1 at 2.92 and 4 at 2.99 Å)", "Ni": "4 Ti at 2.56 Å, 4 Al at 2.57 Å and 6 Cu (4 at 2.99 and 2 at 3.05 Å)", "Pt": "4 Al at 2.64 Å, 4 Ti at 2.65 Å and 6 Cu (4 at 2.99 and 2 at 3.05 Å)", "Cu1": "4 Ti at 2.56 Å, 4 Al at 2.57 Å, 4 Ni at 2.99 Å and 2 Pt at 3.05 Å", "Cu2": "4 Al at 2.64 Å, 4 Ti at 2.65 Å, 4 Pt at 2.99 Å and 2 Ni at 3.05 Å", "Al": "2 Ni at 2.57 Å, 4 Cu (2 at 2.57 and 2 at 2.64 Å), 2 Pt at 2.64 Å and 5 Ti (1 at 2.92 and 4 at 2.99 Å)"}, "lowest_mixture_of_other_formulas": [{"formula": "TiNiCuAl", "space_group": "F-43m", "share_of_atoms": 0.5, "formation_energy_eV_per_atom": -0.502, "structure_is_from": "Alexandria"}, {"formula": "TiPtCuAl", "space_group": "F-43m", "share_of_atoms": 0.5, "formation_energy_eV_per_atom": -0.77, "structure_is_from": "OQMD"}], "energy_above_that_mixture_meV_per_atom": 6}, "notes_on_the_results": {"notes": ["No lower state came from starting with parallel or opposed spins."]}, "run_times": {"relaxation_and_ground_state": ["The learned potential PET-OMat, first guess at the structure, which DFT may not use (8 atoms): 8 s on 4 vCPUs (AMD EPYC).", "r²SCAN single point, 10 runs: from 8 s (8 atoms, 294 k-points, light settings) to 34 s (16 atoms, 144 k-points, spin-polarised, light settings) on 4 vCPUs (AMD EPYC), summing to 3.0 min.", "r²SCAN single point, 2 runs (16 atoms, spin-polarised, light settings): 17 s (147 k-points) and 17 s (144 k-points) on 16 vCPUs.", "r²SCAN relaxation (8 atoms, 384 k-points, 7 steps): 27 s on 4 vCPUs (AMD EPYC).", "r²SCAN single point with band energies (8 atoms, 392 k-points, bands at 193 k-points): 26 s on 4 vCPUs (AMD EPYC).", "r²SCAN single point with density of states (8 atoms, 245 k-points, 1,960-point k-mesh for the density of states): 17 s on 4 vCPUs (AMD EPYC).", "r²SCAN+SOC single point with density of states (8 atoms, 245 k-points, 1,960-point k-mesh for the density of states): 28 s on 16 vCPUs (AMD EPYC).", "Together these used 34 vCPU-minutes."]}}